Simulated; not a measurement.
{"formula": "Ba2NpO5", "space_group": "C2/c", "property": "Mössbauer parameters", "of": {"nucleus": "237Np"}, "method": {"name": "r²SCAN", "program": "dft", "known_error": "In our tests its isomer shifts missed 6 measured ones by 6 mm/s on average, of a range of 92."}, "notes": ["The parameters are for atoms at rest. They are calculated with harder PAW data than usual. Velocities are for the γ ray of 59.54 keV. They are calculated without the U, on the structure and in the magnetic order that r²SCAN+U gave. The coupling is eQVzz, for the ground level's tabulated quadrupole moment Q of +3886 mb (Stone, IAEA, INDC(NDS)-0833, 2021).", "The isomer shift is against NpAl₂, from the density at the nucleus by a straight line that is fitted to the measured shifts of 6 sites. So few sites, of which only one is in a metal, make the known error itself unsure. The one of Np(VI) was missed by 16 mm/s when it was left out of the fit. We haven't compared this nucleus's calculated couplings with measured ones.", "Spin–orbit coupling is left out, which can move the gradients at and beside Np. In our tests it moved some heavy elements' by next to nothing, and Bi's in Bi₂Se₃ by over half.", "The gradients are those of the magnetic state, whose order, uneven filling of the orbitals or slight distortion can give a site a gradient or an asymmetry that the structure's symmetry forbids.", "The line was fitted to shifts from −57 to +35 mm/s, so one outside that range may be further off.", "The remaining notes are on the crystal's structure and ground state.", "The ground state's moments on neptunium are the spins alone, without the orbital moments that spin–orbit coupling brings. The real moments on neptunium, and their order, may be quite different, or they may vanish.", "With spin–orbit coupling a gap in r²SCAN+U is usually too narrow, so it needn't be nearer the real one than the gap without.", "r²SCAN+U can choose the wrong magnetic order, or give one to a crystal that really has none."], "caution": "The crystal's structure or ground state is in some doubt; see the notes after the results.", "structure": {"cell": {"a": 12.176, "b": 5.971, "c": 8.443, "beta": 109.88}, "sites": [["Ba", "8f", 0.1666, 0.4651, 0.3317], ["Np", "4a", 0, 0, 0], ["O", "4e", 0, 0.1106, 0.25], ["O", "8f", 0.1279, 0.2198, 0.0335], ["O", "8f", 0.1288, 0.2358, 0.5926]], "relaxed_in": "r²SCAN+U (U = 1 eV on Np)", "starting_structure": "a calculated one from the Alexandria database"}, "values": {"sites": {"Np": {"isomer_shift_mm_per_s": -60, "quadrupole_coupling_mm_per_s": null}}}, "ground_state": {"method": "r²SCAN+U", "program": "dft", "energy_above_hull_meV_per_atom": 0, "magnetic_order": "antiferromagnetic"}, "notes_on_the_results": {"notes": ["At Np the calculation gives a quadrupole coupling eQVzz of +65.97 mm/s, from Vzz = +33.7 at 45° to its shortest bond (to O) and η = 0.63, with Vzz in 10²¹ V/m².", "No quadrupole coupling is given as a value, since the f shell may be partly filled, and this calculation can't be relied on for which of its orbitals are filled.", "No hyperfine field is given, since at Np it usually comes mostly from the 5f electrons' orbital moment, which needs spin–orbit coupling.", "The remaining notes are on the crystal's structure and ground state.", "The electrons with a U may settle in several states, and this is the lowest that a search found in this cell."]}, "run_times": {"this_property": ["r²SCAN single point, 2 runs (16 atoms, spin-polarised): 8 s (36 k-points) and 23 s (162 k-points) on 16 vCPUs (AMD EPYC).", "r²SCAN single point with electric field gradients (16 atoms, 162 k-points, spin-polarised, 800 eV cutoff): 54 s on 16 vCPUs (AMD EPYC).", "Together these used 23 vCPU-minutes."]}}